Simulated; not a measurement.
{"formula": "ScMgAu", "space_group": "P6_3/mmc", "property": "orbital make-up of the electronic states", "method": {"name": "r²SCAN, with Löwdin's projections of the states", "program": "our DFT code", "known_error": "In our tests on 61 crystals, our DFT code and VASP agreed within 0.05 eV on a centre and 1 point on a share nine times in ten, but another choice of orbitals often changes a share by 10 to 60% of itself, and typically moves a centre by 0.1 eV, or by 0.3 for an early metal's d and 0.7 for a metal's p."}, "notes": ["Our DFT code projects the states on free atoms' orbitals, made orthogonal by Löwdin's method, and our own script averages over energy, so counts and shares are approximate.", "A shell's centre is the mean energy of the middle 80% of its filled states, over all its element's atoms, and its marks are the means around their 10% and 90% points. Its count includes its share of the bonds, so a formally empty shell has one too.", "Energies are from the Fermi level, and states are counted down to −12 eV, or −17 for Sc 3d. A shell may have gaps between its marks, so its centre is a mean and needn't be a level. Weight in a distant band can pull a mark far out, and the centre too.", "Densities of states are of both spins, and are converged to about 5%, except beside narrow peaks and in dips. Those at the Fermi level are averaged over about 0.1 eV, so beside a steep edge they take in its tail.", "The rest of the states lies in shells that aren't named, such as most elements' outer s, or in no orbital, as between the atoms. Most metals' empty p shells aren't projected on, so their neighbours' counts and shares take in part of that weight.", "The d shell of Sc is wide enough to take in part of the neighbours' states, so its weight in the filled states and at the Fermi level can be too high.", "These states are calculated without spin–orbit coupling, which would split Au 5d."], "caution": "The crystal's structure or ground state is in some doubt; see the notes after the results.", "structure": {"cell": {"a": 4.819, "c": 5.848}, "sites": [["Sc", "2c", "1/3", "2/3", 0.25], ["Mg", "2a", 0, 0, 0], ["Au", "2d", "1/3", "2/3", 0.75]], "relaxed_in": "r²SCAN", "starting_structure": "a calculated one from the Open Quantum Materials Database"}, "values": {"filled_shells": {"Sc 3d": {"electrons_per_atom": 2.1, "centre_eV": -1.87, "lower_mark_eV": -5.3, "upper_mark_eV": -0.2}, "Au 5d": {"electrons_per_atom": 9.6, "centre_eV": -5.1, "lower_mark_eV": -5.6, "upper_mark_eV": -4.5}}, "states_at_the_fermi_level_per_eV_per_atom": 0.56, "mean_states_per_eV_per_atom_in_ranges_from_the_fermi_level": {"−1.5 to 0 eV": 0.53, "−0.3 to 0 eV": 0.7, "0 to 0.3 eV": 0.44, "0 to 1.5 eV": 0.44}, "shares_at_the_fermi_level_percent": {"Sc 3d": 62, "Au 5d": 3, "the rest": 35}, "states_at_the_fermi_level_per_eV_per_atom_of_its_element": {"Sc 3d": 1.05, "Au 5d": 0.045}}, "ground_state": {"method": "r²SCAN", "program": "our DFT code", "energy_above_hull_meV_per_atom": 8, "magnetic_order": "none"}, "notes_on_the_results": {"notes": ["Within 1.5 eV of the Fermi level the density of states, per eV and atom and averaged over about 0.1 eV, is highest (0.87) at −0.45 eV. It stays above half of that from −0.78 to +0.08 eV. Within 1.5 eV of the Fermi level it is lowest (0.23) at +1.35 eV.", "The remaining notes are on the crystal's structure and ground state.", "The crystal lies 8 meV per atom above another structure of this formula, one from OQMD in space group Pnma."]}, "run_times": {"this_property": ["Our DFT code, r²SCAN single point with density of states (6 atoms, 486 k-points, 2,816-point k-mesh for the density of states): 23 s on 4 vCPUs (AMD EPYC)."]}}